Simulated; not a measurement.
{"layers_of": "Cp", "formula": "C5H5", "series": "Only the coverage changes.", "abbreviations": {"Cp": "cyclopentadienyl, C5H5"}, "face": "NiSi₂(111)", "about": "Part of a network of reactions for the thermal atomic layer deposition of NiSi2 on itself. The slab was cut from the crystal at rev-vdW-DF2's lattice (a = 5.437 Å), and is 10.9 Å thick, with its lowest 50% of atoms held and Si outermost. In rev-vdW-DF2 it had the lowest surface energy of 18 endings of 9 low-index faces that aren't polar, each in its smallest cell, at chemical potentials midway between those of the film's equilibria with its two neighbouring solids. In rev-vdW-DF2's tests of this slab with Cl, CO and an adatom, a finer k-mesh than the energies' moved an energy of adsorption by up to 0.02 eV (2.5%), a wider cell (where the site was the same) by 0.009 eV (1.1%), and more held layers by 0.01 eV (1.2%), where the percentages are of those energies' mean size.", "method": "Plane-wave PAW DFT in our DFT code. rev-vdW-DF2 made the structures and vibrations, from starts that learned potentials proposed, and r²SCAN+rVV10, optB88-vdW and RPBE are single points on those structures. optB88-vdW is close kin to rev-vdW-DF2, so their agreement shows little. RPBE has no dispersion, so it binds large fragments too weakly, to the slab and to each other. A star marks what is adsorbed. Energies are electronic, with no zero-point energy unless they say so. PET-MAD ran with D3 dispersion. The slab is Ni36Si72, with its lowest 54 atoms held, in a cell of 1.15 nm² by 30 Å, with a dipole correction. Its k-mesh is 2×2 shifted for structures and 3×3 shifted for energies, which are extrapolated from a Gaussian smearing of 0.2 eV. Each energy had a search for lower electronic states. rev-vdW-DF2's also tested for a magnet, and the other methods have spin only where it found one. Each layer is the lowest that was found with every copy whole and touching the slab, and with no atom of the slab over about 1.8 Å from its site. It has to repeat with the cell, so an order that doesn't fit is missed. Copies may not come within bonding distance, of about 1.25 single bonds, except by metal, Si or B atoms, or as bare P. Nothing here tests a layer against breaking up, or against a compound of the film. The cell holds only a few copies, and some counts can't pack evenly in it. So where the binding jumps, and by how much, depends on the cell as well as on the ligand. ", "known_errors": ["Against 9 binding energies of H, O and small molecules on Ru, Rh and Ir, derived from measurements, the mean absolute error was 0.33 eV (29% of the mean size) in rev-vdW-DF2, 0.49 (43%) in r²SCAN+rVV10, 0.33 (29%) in optB88-vdW and 0.29 (25%) in RPBE. In rev-vdW-DF2, all of them were too strong. RPBE's error is mostly that of NH₃ and two alkanes, which it binds too weakly or not at all. In rev-vdW-DF2, 7 differences between them of over 0.2 eV (0.61 on average) were 25% off, and 100% had the right sign. So rev-vdW-DF2 missed our pass mark (0.2 eV and 25%, with differences under 50% off and 85% right in sign). Trends between faces are barely tested. No measured case had a halogen, a precursor or a large ligand, or was on Mo or a compound.", "Against the 7 densest layers seen in vacuum on Ru and Rh, the mean absolute error was 0.10 of a layer (17% of the mean size) in rev-vdW-DF2, 0.14 (23%) in r²SCAN+rVV10, 0.10 (17%) in optB88-vdW and 0.08 (14%) in RPBE. Ours end where one more molecule binds by under 30 kT, partly at assumed temperatures, and Cl's and Br's were 56% and 31% too dense in rev-vdW-DF2, though slow sticking may limit the measured ones. Against 2 measured falls of binding with coverage on Ru, the mean absolute error was 0.18 eV (41% of the mean size) in rev-vdW-DF2, 0.15 (34%) in r²SCAN+rVV10, 0.18 (40%) in optB88-vdW and 0.07 (16%) in RPBE. So rev-vdW-DF2 met our pass mark (20% in the layers, and 0.2 eV and 50% in the falls). No measured case was of a large ligand, or on Mo or a compound.", "For 42 random fragments and faces, a search twice as long from another seed differed by 0.010 eV a copy on average over 216 counts (4% of their mean change with coverage), and 0.24 at worst, where no atom of the slab had moved by over 0.8 Å. Where one had, it was 0.037 eV a copy on average over 69 counts (11% of their mean change with coverage), and 0.23 at worst.", "In 54 random cases with no spin in the narrower cells, VASP's r²SCAN+rVV10 gave the changes in a copy's mean energy with coverage within 0.011 eV of this program's on average (2.4% of their mean size), and 0.05 eV at worst."], "search": "At each count the learned potential PET-MAD began 80 to 96 relaxations, of ordered and random arrangements and of changes to the lowest. Another learned potential also ranked the lowest, with short anneals. DFT relaxed up to 4 of each count, and a lower one may exist.", "reaction": "5 CH4(g) → (Cp)* + 7.5 H2(g)", "how_to_read": "A further copy's energy is the mean for those added since the row before. Structures have z from the clean slab's highest atom, and leave out H. Distances between copies leave out H.", "clean_face_in_rev-vdW-DF2": {"sides_Å": [[11.53, 0.0], [-5.77, 9.99]], "repeats_of_its_smallest_cell": 9, "work_function_eV": 4.74, "highest_atoms_Å": "Si 0.06 2.19 -1.44; Si -1.87 5.52 -1.44; Si -3.79 8.85 -1.44; Si 3.90 2.19 -1.44; Si 1.98 5.52 -1.44; Si 0.06 8.85 -1.44; Si 7.75 2.19 -1.44; Si 5.82 5.52 -1.44; Si 3.90 8.85 -1.44; Ni 1.98 1.08 -0.72; Ni 0.06 4.41 -0.73; Ni -1.87 7.74 -0.72; Ni 5.82 1.08 -0.72; Ni 3.90 4.41 -0.72; Ni 1.98 7.74 -0.72; Ni 9.67 1.08 -0.72; Ni 7.75 4.41 -0.72; Ni 5.82 7.74 -0.72; Si 5.82 9.96 0.00; Si 9.67 3.30 0.00; Si 7.75 6.63 0.00; Si -1.87 9.96 0.00; Si 1.98 3.30 0.00; Si 0.06 6.63 0.00; Si 1.98 9.96 0.00; Si 5.82 3.30 0.00; Si 3.90 6.63 0.00"}, "layers": [{"copies": 1, "per_nm²": 0.9, "each_further_copy_eV": {"rev-vdW-DF2": 5.19, "r²SCAN+rVV10": 5.86, "optB88-vdW": 5.1, "RPBE": 6.52, "range": "1.42 eV, 25% of their mean size (0.76 eV without RPBE)", "signs": "agree"}, "in_rev-vdW-DF2": {"copies_by_their_bonds": {"C to 1 Si": 1}, "bonds_to_the_slab_Å": {"C–Si": "1.98"}, "mean_bader_charge_e": -0.53, "work_function_eV": 4.52, "largest_move_of_a_slab_atom_Å": 0.07, "structure_Å": "C 2.59 6.00 2.47; C 3.84 6.66 2.04; C 3.67 8.07 2.47; C 2.42 8.23 2.99; C 1.74 6.95 2.98"}}, {"copies": 2, "per_nm²": 1.7, "each_further_copy_eV": {"rev-vdW-DF2": 5.35, "r²SCAN+rVV10": 5.97, "optB88-vdW": 5.27, "RPBE": 6.97, "range": "1.70 eV, 29% of their mean size (0.70 eV without RPBE)", "signs": "agree"}, "mean_of_all_copies_eV": {"rev-vdW-DF2": 5.27, "r²SCAN+rVV10": 5.92, "optB88-vdW": 5.18, "RPBE": 6.74}, "in_rev-vdW-DF2": {"copies_by_their_bonds": {"C to 1 Si (×3)": 1, "C to 1 Si": 1}, "bonds_to_the_slab_Å": {"C–Si": "1.98 to 2.01"}, "to_the_nearest_other_copy_Å": "3.84", "mean_bader_charge_e": -1.06, "work_function_eV": 4.27, "largest_move_of_a_slab_atom_Å": 0.4, "structure_Å": "C 1.37 0.73 1.59; C 1.60 2.29 1.72; C 2.83 2.36 2.55; C 3.51 1.20 2.55; C 2.83 0.16 1.72; C 2.17 7.03 3.02; C 1.37 6.05 2.49; C 0.10 6.66 2.06; C 0.20 8.07 2.49; C 1.45 8.28 3.01"}}, {"copies": 3, "per_nm²": 2.6, "each_further_copy_eV": {"rev-vdW-DF2": 5.7, "r²SCAN+rVV10": 6.42, "optB88-vdW": 5.57, "RPBE": 7.24, "range": "1.67 eV, 27% of their mean size (0.85 eV without RPBE)", "signs": "agree"}, "mean_of_all_copies_eV": {"rev-vdW-DF2": 5.41, "r²SCAN+rVV10": 6.08, "optB88-vdW": 5.31, "RPBE": 6.91}, "in_rev-vdW-DF2": {"copies_by_their_bonds": {"C to 1 Si (×3)": 2, "C to 1 Si": 1}, "bonds_to_the_slab_Å": {"C–Si": "1.97 to 2.02"}, "to_the_nearest_other_copy_Å": "3.56 to 3.62", "mean_bader_charge_e": -1.24, "work_function_eV": 4.26, "largest_move_of_a_slab_atom_Å": 0.43, "structure_Å": "C -0.22 6.48 2.09; C -0.27 7.81 2.73; C 0.80 7.94 3.56; C 1.57 6.71 3.54; C 0.97 5.83 2.70; C 5.84 8.45 1.61; C 4.63 7.46 1.76; C 5.21 6.37 2.58; C 6.56 6.38 2.56; C 7.08 7.48 1.71; C 9.43 2.03 2.70; C 8.72 0.88 2.72; C 7.46 0.99 1.94; C 7.27 2.54 1.79; C 8.73 3.09 1.90"}}, {"copies": 4, "per_nm²": 3.5, "each_further_copy_eV": {"rev-vdW-DF2": 5.73, "r²SCAN+rVV10": 6.4, "optB88-vdW": 5.58, "RPBE": 7.45, "range": "1.87 eV, 30% of their mean size (0.82 eV without RPBE)", "signs": "agree"}, "mean_of_all_copies_eV": {"rev-vdW-DF2": 5.49, "r²SCAN+rVV10": 6.16, "optB88-vdW": 5.38, "RPBE": 7.05}, "in_rev-vdW-DF2": {"copies_by_their_bonds": {"C to 1 Si (×3)": 2, "C to 1 Si": 2}, "bonds_to_the_slab_Å": {"C–Si": "1.96 to 2.05"}, "to_the_nearest_other_copy_Å": "3.40 to 3.53", "mean_bader_charge_e": -1.07, "work_function_eV": 4.23, "largest_move_of_a_slab_atom_Å": 0.38, "structure_Å": "C 5.17 0.62 1.55; C 5.37 2.16 1.73; C 6.52 2.22 2.66; C 7.22 1.06 2.66; C 6.62 0.06 1.74; C -0.52 5.66 2.91; C -1.17 4.48 2.91; C -2.30 4.47 1.94; C -2.54 6.00 1.72; C -1.10 6.61 1.91; C -0.07 1.27 2.62; C 1.05 1.77 3.22; C 2.06 0.74 3.25; C 1.57 -0.39 2.64; C 0.20 -0.10 2.16; C 5.19 6.39 2.73; C 5.04 5.30 3.53; C 3.68 4.83 3.45; C 2.97 5.64 2.61; C 3.88 6.68 2.07"}}, {"copies": 5, "per_nm²": 4.3, "each_further_copy_eV": {"rev-vdW-DF2": 6.47, "r²SCAN+rVV10": 7.08, "optB88-vdW": 6.37, "RPBE": 8.04, "range": "1.67 eV, 24% of their mean size (0.71 eV without RPBE)", "signs": "agree"}, "mean_of_all_copies_eV": {"rev-vdW-DF2": 5.69, "r²SCAN+rVV10": 6.35, "optB88-vdW": 5.58, "RPBE": 7.25}, "in_rev-vdW-DF2": {"copies_by_their_bonds": {"C to 1 Si": 4, "C to 1 Ni; C to 1 Si (×2)": 1}, "bonds_to_the_slab_Å": {"C–Ni": "2.09", "C–Si": "1.93 to 2.01"}, "to_the_nearest_other_copy_Å": "3.07 to 3.25", "mean_bader_charge_e": -0.73, "work_function_eV": 4.15, "largest_move_of_a_slab_atom_Å": 0.22, "structure_Å": "C -0.67 2.94 2.70; C -1.20 2.38 3.82; C -2.62 2.68 3.87; C -2.95 3.42 2.77; C -1.74 3.62 1.95; C 1.20 5.41 3.73; C -0.21 5.68 4.01; C -0.73 6.40 2.98; C 0.35 6.69 1.99; C 1.54 5.99 2.55; C 3.00 8.63 3.73; C 1.60 8.90 3.98; C 1.11 9.68 2.98; C 2.22 10.03 2.04; C 3.38 9.27 2.59; C 2.67 -0.92 2.61; C 1.32 -0.95 2.53; C 0.78 0.20 1.77; C 2.02 1.04 1.42; C 3.24 0.21 1.85; C 5.72 3.71 4.33; C 5.41 2.88 3.30; C 5.13 3.69 2.08; C 5.38 5.09 2.54; C 5.72 5.08 3.86"}}, {"copies": 6, "per_nm²": 5.2, "each_further_copy_eV": {"rev-vdW-DF2": 6.33, "r²SCAN+rVV10": 7.14, "optB88-vdW": 6.03, "RPBE": 8.38, "range": "2.35 eV, 34% of their mean size (1.11 eV without RPBE)", "signs": "agree"}, "mean_of_all_copies_eV": {"rev-vdW-DF2": 5.79, "r²SCAN+rVV10": 6.48, "optB88-vdW": 5.65, "RPBE": 7.43}, "in_rev-vdW-DF2": {"copies_by_their_bonds": {"C to 1 Si": 6}, "bonds_to_the_slab_Å": {"C–Si": "1.93 to 2.01"}, "to_the_nearest_other_copy_Å": "3.07 to 3.08", "mean_bader_charge_e": -0.59, "work_function_eV": 4.29, "largest_move_of_a_slab_atom_Å": 0.29, "structure_Å": "C 2.38 3.97 3.90; C 3.25 2.81 3.76; C 2.94 2.15 2.61; C 1.83 2.86 1.93; C 1.55 4.01 2.82; C 1.34 9.87 4.29; C 0.04 10.29 3.79; C 0.20 10.80 2.54; C 1.64 10.72 2.14; C 2.29 10.13 3.34; C -0.58 6.54 4.29; C -1.88 6.96 3.79; C -1.72 7.47 2.54; C -0.28 7.39 2.14; C 0.36 6.80 3.34; C 4.31 7.30 3.90; C 3.47 7.34 2.82; C 3.76 6.19 1.93; C 4.86 5.48 2.61; C 5.18 6.14 3.76; C -5.31 10.63 3.90; C -6.14 10.67 2.82; C -5.86 9.52 1.93; C -4.75 8.81 2.61; C -4.44 9.47 3.76; C -2.50 3.21 4.29; C -1.56 3.47 3.34; C -2.21 4.06 2.14; C -3.64 4.14 2.54; C -3.80 3.63 3.79"}}, {"copies": 7, "per_nm²": 6.1, "each_further_copy_eV": {"rev-vdW-DF2": 9.17, "r²SCAN+rVV10": 9.83, "optB88-vdW": 9.1, "RPBE": 11.72, "range": "2.62 eV, 26% of their mean size (0.73 eV without RPBE)", "signs": "agree"}, "mean_of_all_copies_eV": {"rev-vdW-DF2": 6.28, "r²SCAN+rVV10": 6.96, "optB88-vdW": 6.15, "RPBE": 8.05}, "in_rev-vdW-DF2": {"copies_by_their_bonds": {"C to 1 Si": 7}, "bonds_to_the_slab_Å": {"C–Si": "1.91 to 2.02"}, "to_the_nearest_other_copy_Å": "2.75 to 2.97", "mean_bader_charge_e": -0.59, "work_function_eV": 4.06, "largest_move_of_a_slab_atom_Å": 0.23, "structure_Å": "C 3.81 7.11 3.30; C 3.44 6.33 2.08; C 3.19 4.96 2.63; C 3.23 5.01 3.98; C 3.61 6.33 4.40; C 7.36 -0.31 4.32; C 7.86 1.02 4.07; C 8.24 1.10 2.77; C 8.03 -0.19 2.10; C 7.42 -1.02 3.16; C -5.63 10.02 4.20; C -4.83 8.83 4.03; C -4.89 8.45 2.72; C -5.81 9.37 1.99; C -6.18 10.36 3.01; C -0.84 6.24 4.13; C -2.11 6.68 3.61; C -1.94 7.07 2.32; C -0.50 6.96 1.94; C 0.11 6.33 3.15; C 3.00 1.49 4.00; C 2.70 1.38 2.68; C 3.43 0.20 2.12; C 4.29 -0.23 3.25; C 3.99 0.51 4.36; C 5.70 3.49 4.12; C 5.72 2.75 2.99; C 6.29 3.57 1.89; C 6.46 4.91 2.50; C 6.16 4.83 3.82; C -1.34 3.29 4.35; C -2.18 3.66 3.34; C -1.39 3.90 2.11; C 0.01 3.65 2.56; C 0.01 3.27 3.86"}}], "denser_layers": "With 8 copies PET-MAD's relaxations left no such layer: two copies came within bonding distance (32 starts). DFT didn't try that count. Beyond 6 in the cell further copies bind over 3.5 eV more weakly than a lone one in rev-vdW-DF2, so those rows are forced packings. A real layer may saturate well before that.", "whether_the_methods_agree_on_further_copies": {"margin_eV": 0.05, "on_each_member's_sign": {"agree": 7, "disagree": 0}, "on_each_pair's_order": {"agree": 19, "disagree": 1, "too_close_to_tell": 1}}, "run_times": ["a search for a fragment's layers with the learned potential PET-MAD (198 atoms): 6,963 s on 16 vCPUs (AMD EPYC).", "anneals by molecular dynamics, and relaxations with a learned potential, and not DFT, 7 runs (118 to 178 atoms): 87 to 157 s each on one shared H100.", "relaxations with a learned potential, and not DFT, 7 runs (118 to 178 atoms): 1 to 2 s each on one shared H100.", "rev-vdW-DF2 relaxation of a slab in our DFT code, 27 runs (108 to 178 atoms): 33 to 792 s each on 16 vCPUs (AMD EPYC, Intel Xeon).", "rev-vdW-DF2 single point on a slab in our DFT code, with a search for lower electronic states, 9 runs (108 to 178 atoms): 26 to 1,042 s each on 16 vCPUs (AMD EPYC, Intel Xeon).", "r²SCAN+rVV10 single point on a slab in our DFT code, with a search for lower electronic states, 8 runs (108 to 178 atoms): 154 to 707 s each on 16 vCPUs (AMD EPYC, Intel Xeon).", "optB88-vdW single point on a slab in our DFT code, with a search for lower electronic states, 8 runs (108 to 178 atoms): 47 to 173 s each on 16 vCPUs (AMD EPYC, Intel Xeon).", "RPBE single point on a slab in our DFT code, with a search for lower electronic states, 8 runs (108 to 178 atoms): 34 to 255 s each on 16 vCPUs (AMD EPYC, Intel Xeon)."]}